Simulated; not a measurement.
{"fragment": "H2O", "formula": "H2O", "covered_by": "PhEt*, 3 in the cell, or 1.7 a nm²", "abbreviations": {"PhEt": "ethylbenzene, C8H10"}, "face": "Mo(110)", "about": "Part of a network of reactions for the thermal atomic layer deposition of Mo on itself. The slab was cut from the crystal at rev-vdW-DF2's lattice (a = 3.149 Å), and is 6.7 Å thick, with its lowest 50% of atoms held. In rev-vdW-DF2's tests of this slab with Cl, CO and an adatom, a finer k-mesh than the energies' moved an energy of adsorption by up to 0.03 eV (1.5%), a wider cell (where the site was the same) by 0.02 eV (0.8%), and more held layers by 0.02 eV (0.9%), where the percentages are of those energies' mean size. ", "method": "Plane-wave PAW DFT in our DFT code. rev-vdW-DF2 made the structures and vibrations, from starts that learned potentials proposed, and r²SCAN+rVV10, optB88-vdW and RPBE are single points on those structures. optB88-vdW is close kin to rev-vdW-DF2, so their agreement shows little. RPBE has no dispersion, so it binds large fragments too weakly, to the slab and to each other. A star marks what is adsorbed. Energies are electronic, with no zero-point energy unless they say so. PET-MAD ran with D3 dispersion. The slab is Mo100, with its lowest 50 atoms held, in a cell of 1.75 nm² by 25 Å, with a dipole correction. Its k-mesh is 2×2 shifted for structures and 3×3 for energies, which are extrapolated from a Gaussian smearing of 0.2 eV. Each energy had a search for lower electronic states. rev-vdW-DF2's also tested for a magnet, and the other methods have spin only where it found one. In a bond or a structure the slab's atoms are marked (s) and the layer's (l), and z is from the slab's highest atom under the layer alone. Atoms count as bonded within 1.22 times the sum of their covalent radii plus 0.1 Å, and hollows of different stacking aren't told apart. Wavenumbers are with the slab held still, so by the reduced mass the stretch of a bond to one of its atoms is too low, by up to about half where that atom is much the lighter. The layer is held still too, so the stretch of a heavy atom's bond to one of its light atoms can be several times too low. The layer's copies are spectators, and whatever the equation names is added to them. Every structure has that same count, which stay whole on the slab but are arranged anew, and its energy is taken against the layer alone, as its own search arranged it, which needn't be the lowest way. What is added can squeeze the spectators into the rest of a small cell, which can cost more than on a wide face at this coverage. Only a metal atom that is added, bare or in a complex, may bond to spectators, and not if one of its ligands is their like. Any other bond to one counts as another species, and so as another step. Whether such a layer would form, or last at a process's temperature, isn't tested here.", "the_layer_alone_in_rev-vdW-DF2": {"copies_by_their_bonds": {"C to 1 Mo (×3); C to 2 Mo (×2); C to 3 Mo": 3}}, "known_errors": ["Against 9 binding energies of H, O and small molecules on Ru, Rh and Ir, derived from measurements, the mean absolute error was 0.33 eV (29% of the mean size) in rev-vdW-DF2, 0.49 (43%) in r²SCAN+rVV10, 0.33 (29%) in optB88-vdW and 0.29 (25%) in RPBE. In rev-vdW-DF2, all of them were too strong. RPBE's error is mostly that of NH₃ and two alkanes, which it binds too weakly or not at all. In rev-vdW-DF2, 7 differences between them of over 0.2 eV (0.61 on average) were 25% off, and 100% had the right sign. So rev-vdW-DF2 missed our pass mark (0.2 eV and 25%, with differences under 50% off and 85% right in sign). Trends between faces are barely tested. No measured case had a halogen, a precursor or a large ligand, or was on Mo or a compound.", "That check is of clean faces. Among spectators only two values were checked, water's binding among O on Ru and CO's barrier to burning among O on Rh (with 0.44 of a layer, against the measured 0.5), and the mean absolute error was 0.18 eV (20% of the mean size) in rev-vdW-DF2, 0.33 (37%) in r²SCAN+rVV10, 0.18 (21%) in optB88-vdW and 0.27 (30%) in RPBE. These are too few for a pass.", "A lower arrangement may exist. A fragment that is no step's reactant has seldom had such a start.", "Of 161 random states and tops on covered faces, a search twice as long from another seed found one lower by over 0.1 eV for 29 (18%), by 1.12 eV at most, and only a higher one for 25. It found one for 1 of the 2 that had none.", "In 14 random cases with no spin in the narrower cells, VASP's r²SCAN+rVV10 gave the saddles' heights over their two ends within 0.008 eV of this program's on average (1.0% of their mean size), and 0.04 eV at worst."], "search": "The learned potential PET-MAD relaxed 73 starts, and then 32 changes to the lowest. Another learned potential relaxed the lowest again. DFT relaxed 4 of the proposed structures.", "reaction": "H2O(g) → H2O*", "its_energy_eV": {"covered": {"rev-vdW-DF2": -0.56, "r²SCAN+rVV10": -0.65, "optB88-vdW": -0.58, "RPBE": -0.11, "range": "0.54 eV, 114% of their mean size (0.09 eV without RPBE)", "signs": "agree"}, "clean": {"rev-vdW-DF2": -0.68, "r²SCAN+rVV10": -0.79, "optB88-vdW": -0.69, "RPBE": -0.29}}, "rise_from_the_clean_face_eV": {"rev-vdW-DF2": 0.12, "r²SCAN+rVV10": 0.15, "optB88-vdW": 0.11, "RPBE": 0.18, "range": "0.07 eV, 50% of their mean size (0.04 eV without RPBE)", "signs": "agree"}, "in_rev-vdW-DF2": {"bonded": "O to 1 Mo", "bonded_on_the_clean_face": "O to 1 Mo", "bonds_to_the_slab_Å": {"O1–Mo(s)": [2.37]}, "own_bonds_Å": {"O1–H2": 0.99, "O1–H3": 0.99}, "bader_charge_e": -0.08, "bader_charges_e": {"O1": -1.15, "H2": 0.54, "H3": 0.54}, "work_function_eV": {"the_layer_alone": 3.58, "with_it": 3.55}, "wavenumbers_cm-1": "83 109 216 229 468 520 1518 3362 3434", "to_the_nearest_spectators_Å": ["H3–H(l) 2.67", "O1–H(l) 2.85", "H2–H(l) 3.08"], "structure_Å": "O1 0.00 0.00 2.27; H2 0.40 0.90 2.32; H3 0.78 -0.60 2.27; Mo(s) -0.26 0.09 -0.08; H(l) 3.19 0.48 2.66; H(l) -2.32 -1.63 2.56; H(l) -0.99 3.65 2.41"}, "notes": ["Some of the clean face's values are from a cell of another width."], "run_times": ["a search for a fragment's layers with the learned potential PET-MAD (226 atoms): 3,383 s on 16 vCPUs (AMD EPYC).", "anneals by molecular dynamics, and relaxations with a learned potential, and not DFT (154 atoms): 136 s on one shared H100.", "relaxations with a learned potential, and not DFT, 2 runs (154 to 157 atoms): 1 to 2 s each on one shared H100.", "rev-vdW-DF2 relaxation of a slab in our DFT code, 9 runs (154 to 157 atoms): 256 to 857 s each on 16 vCPUs (AMD EPYC, Intel Xeon).", "a run of our DFT code that needed more memory, 2 runs (154 to 157 atoms): 186 to 897 s each on 16 vCPUs (AMD EPYC, Intel Xeon).", "rev-vdW-DF2 single point on a slab in our DFT code, with a search for lower electronic states, 2 runs (154 to 157 atoms): 259 to 346 s each on 32 vCPUs (AMD EPYC, Intel Xeon).", "a search for a fragment's poses with the learned potential PET-MAD (103 atoms): 180 s on 16 vCPUs (Intel Xeon).", "a search for a fragment's poses among spectators with the learned potential PET-MAD (157 atoms): 659 s on 16 vCPUs (AMD EPYC).", "rev-vdW-DF2 single point on a slab in our DFT code, with a search for lower electronic states, 2 runs (154 atoms): 61 to 548 s each on 16 vCPUs (AMD EPYC).", "r²SCAN+rVV10 single point on a slab in our DFT code, with a search for lower electronic states, 2 runs (154 to 157 atoms): 332 to 390 s each on 16 vCPUs (AMD EPYC).", "optB88-vdW single point on a slab in our DFT code, with a search for lower electronic states, 2 runs (154 to 157 atoms): 117 to 147 s each on 16 vCPUs (AMD EPYC).", "RPBE single point on a slab in our DFT code, with a search for lower electronic states, 2 runs (154 to 157 atoms): 88 to 109 s each on 16 vCPUs (AMD EPYC).", "rev-vdW-DF2 force constants of an adsorbate by finite differences in our DFT code (157 atoms): 2,152 s on 16 vCPUs (Intel Xeon)."]}